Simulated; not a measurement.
{"formula": "Mn2FeAl", "space_group": "Pmm2", "property": "plasma frequency and Fermi velocity", "method": {"name": "r²SCAN", "program": "The DFT code and BoltzTraP2 26.3.1", "known_error": "In our tests on 28 metals, its plasma frequencies missed the measured ones by 13% in the median and were mostly too high, most of all in the magnets Fe and FeSn, at 1.7 and 2.6 times the measured."}, "notes": ["BoltzTraP2 interpolated the bands from 840 irreducible k-points. The sums over the Fermi surface are at 300 K, without spin–orbit coupling. The plasma frequency is Drude's, unscreened. All electrons are taken to have one mean free path λ, which isn't calculated. Correlations that make electrons heavier are left out.", "These are the figures of the magnetic order that is given, and can change much with that order.", "The remaining notes are on the crystal's structure and ground state.", "r²SCAN puts the magnetic metals Cr, Fe and Co too low in energy beside many of their compounds, so one that has been made can seem unstable, most of all where that element is among its competing phases.", "r²SCAN can give a metal moments that are too large, or that the real one lacks, and can choose the wrong order.", "r²SCAN's large moments on Mn made several metals' volumes over 5% too large in our tests."], "structure": {"cell": {"a": 2.898, "b": 3.309, "c": 5.533}, "sites": [["Mn", "1a", 0, 0, 0], ["Mn", "1d", 0.5, 0.5, 0.2423], ["Fe", "1a", 0, 0, 0.5], ["Al", "1d", 0.5, 0.5, 0.7217]], "relaxed_in": "r²SCAN", "starting_structure": "a calculated one from the Alexandria database"}, "values": {"plasma_frequency_eV": 3.45, "rms_fermi_velocity_1e5_m_per_s": 3.33, "resistivity_times_mean_free_path_1e-16_ohm_m2": 16.2, "lowest_plasma_frequency_eV": 0.89, "highest_plasma_frequency_eV": 4.29, "resistivity_times_mean_free_path_along_best_axis_1e-16_ohm_m2": 10.6, "resistivity_times_mean_free_path_along_worst_axis_1e-16_ohm_m2": 122}, "ground_state": {"method": "r²SCAN", "program": "dft", "energy_above_hull_meV_per_atom": 42, "magnetic_order": "antiferromagnetic"}, "notes_on_the_results": {"notes": ["The plasma frequency is 4.29 eV along b, 4.05 along a and 0.89 along c, with a root mean square of 3.45. On their own k-mesh, these sums have 0.54 states per eV and atom at the Fermi level.", "The resistivity times λ is 10.6 × 10⁻¹⁶ Ω m² along a, 12.0 along b and 122 along c, with a harmonic mean of 16.2."]}, "run_times": {"this_property": ["r²SCAN single point with band energies, 6 runs (8 atoms, 792 k-points, spin-polarised): from 12 s (bands at 132 k-points) to 42 s (bands at 328 k-points) on 16 vCPUs, summing to 2.5 min.", "BoltzTraP2, band interpolation and Boltzmann transport, 3 runs (8 atoms, 12 bands): from 7 s (328 irreducible k-points) to 19 s (840 irreducible k-points) on 4 vCPUs, summing to 35 s.", "Together these used 43 vCPU-minutes."]}}